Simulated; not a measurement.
{"step": "CH2CHC* → CHCHC* + H*", "face": "Mo(110)", "about": "Part of a network of reactions for the thermal atomic layer deposition of Mo on itself. The slab was cut from the crystal at rev-vdW-DF2's lattice (a = 3.149 Å), and is 6.7 Å thick, with its lowest 50% of atoms held. In rev-vdW-DF2's tests of this slab with Cl, CO and an adatom, a finer k-mesh than the energies' moved an energy of adsorption by up to 0.03 eV (1.5%), a wider cell (where the site was the same) by 0.02 eV (0.8%), and more held layers by 0.02 eV (0.9%), where the percentages are of those energies' mean size. ", "method": "Plane-wave PAW DFT in our DFT code. rev-vdW-DF2 made the structures and vibrations, from starts that learned potentials proposed, and r²SCAN+rVV10, optB88-vdW and RPBE are single points on those structures. optB88-vdW is close kin to rev-vdW-DF2, so their agreement shows little, and RPBE has no dispersion, so it binds large fragments too weakly. A star marks what is adsorbed. Each fragment is alone in its cell on a clean face, where a film that grows is crowded and rough. Energies are electronic, with no zero-point energy unless they say so. The slab is Mo64, with its lowest 32 atoms held, in a cell of 1.12 nm² by 22.5 Å, with a dipole correction. Its k-mesh is 2×2 shifted for structures and 3×3 for energies, which are extrapolated from a Gaussian smearing of 0.2 eV. Each energy had a search for lower electronic states. rev-vdW-DF2's also tested for a magnet, and the other methods have spin only where it found one. Wavenumbers are with the slab held still, so by the reduced mass the stretch of a bond to one of its atoms is too low, by up to about half where that atom is much the lighter. Reactants and products are each at their lowest found, and apart, from runs that aren't among those timed here. Atoms count as bonded within 1.22 times the sum of their covalent radii plus 0.1 Å, and hollows of different stacking aren't told apart.", "search": "The learned potential PET-MAD began 18 scans and 40 guesses with the bonds half made, and refined the lowest, which it also tried at 24 other places. Another learned potential climbed from 32 copies of the lowest tops. DFT tried 3 of the lowest paths, and a lower one may exist. Moves between sites and conformers are taken to be faster than the step. One calculator jumped between all these structures, which is the likely cause of any warning on its trajectory's energy.", "known_errors": ["Against 15 barriers of small molecules on Ru, Rh, Ir and NiAl, derived from measurements (three are those of functionals that match molecular beams, one of them RPBE), the mean absolute error was 0.41 eV (46% of the mean size) in rev-vdW-DF2, 0.50 (55%) in r²SCAN+rVV10, 0.35 (39%) in optB88-vdW and 0.16 (18%) in RPBE. On average rev-vdW-DF2 put the 7 from the gas 0.56 eV (77%) too low, the 5 splittings on the surface 0.29 eV (31%) too low and the 3 recombinations 0.28 eV (22%) too high. In rev-vdW-DF2, 29 differences between them of over 0.2 eV (0.87 on average) were 58% off, and 86% had the right sign. So rev-vdW-DF2 missed our pass mark (0.2 eV and 25%, with differences under 50% off and 85% right in sign). RPBE met it. Trends between faces are barely tested. No measured case had a halogen, a precursor or a large ligand, or was on Mo or a silicide.", "A random 162 steps were searched again on PET-MAD alone, about three times as hard and from another seed. In rev-vdW-DF2 its top was over 0.1 eV lower (about 14% of a typical barrier) in 24, and that much higher in 11. Only 10 of the lower ones were converged saddles that lead to the products, and those were at most 0.5 eV lower.", "As a test of the program alone, VASP made r²SCAN+rVV10 single points on the same structures for 1099 steps of smaller fragments without spin. Its barriers differed from our DFT code's by a mean 0.004 eV (0.6% of their mean size), and by at most 0.03."], "outcome": "The top is a saddle that was converged on DFT's forces, with a negative curvature along its mode. DFT relaxations from its two sides gave the structures before and after it. Those could stop at 0.05 eV/Å, so either may be a shelf and no true minimum.", "top_above_the_reactants_eV": {"rev-vdW-DF2": 0.44, "r²SCAN+rVV10": 0.44, "optB88-vdW": 0.47, "RPBE": 0.44, "range": "0.03 eV, 7% of their mean size (0.03 eV without RPBE)"}, "reaction_energy_eV": {"rev-vdW-DF2": -0.47, "r²SCAN+rVV10": -0.59, "optB88-vdW": -0.41, "RPBE": -0.39, "range": "0.20 eV, 43% of their mean size (0.18 eV without RPBE)", "signs": "agree"}, "rates": {"about": "By transition-state theory, at kT/h over the highest in free energy of the top and the two sides, with no tunnelling, diffusion or count of equivalent paths. Where two fragments meet, a constant is per site, and is to be multiplied by both coverages. The adsorbate's atoms vibrate harmonically on a rigid slab, with imaginary modes and those under 50 cm⁻¹ raised to that, which understates the entropy of what is loosely bound.", "°C": [200, 300, 400], "forward": {"rev-vdW-DF2_zero_point_change_to_the_top_eV": -0.15, "rev-vdW-DF2_prefactor_over_the_top_at_300_°C_per_s": "1.1e+13", "log10_rate_constant_per_s": {"rev-vdW-DF2": [9.8, 10.4, 10.9], "r²SCAN+rVV10": [9.8, 10.4, 10.9], "optB88-vdW": [9.5, 10.2, 10.7], "RPBE": [9.8, 10.4, 10.9], "range": [0.3, 0.2, 0.2], "range_without_RPBE": [0.3, 0.2, 0.2]}}, "backward": {"rev-vdW-DF2_zero_point_change_to_the_top_eV": -0.01, "rev-vdW-DF2_prefactor_over_the_top_at_300_°C_per_s": "9.0e+12", "log10_rate_constant_per_s": {"rev-vdW-DF2": [3.3, 5.0, 6.2], "r²SCAN+rVV10": [2.0, 4.0, 5.4], "optB88-vdW": [3.6, 5.3, 6.5], "RPBE": [4.2, 5.8, 6.9], "range": [2.2, 1.8, 1.5], "range_without_RPBE": [1.6, 1.3, 1.1]}}}, "in_rev-vdW-DF2": {"apart": {"CH2CHC*": "C to 3 Mo; C to 1 Mo; C to 2 Mo; H to 1 Mo", "CHCHC*": "C to 4 Mo; C to 2 Mo; C to 3 Mo", "H*": "H to 3 Mo"}, "along_the_path": {"before": {"eV_against_the_top_on_the_structures_mesh": -0.38, "parting_C4–H5_Å": 1.14, "bonded": "C to 3 Mo; C to 1 Mo; C to 2 Mo; H to 1 Mo"}, "top": {"eV_against_the_top_on_the_structures_mesh": 0.0, "parting_C4–H5_Å": 1.54, "bonded": "C to 3 Mo; C to 1 Mo; C to 2 Mo; H to 1 Mo"}, "after": {"eV_against_the_top_on_the_structures_mesh": -0.54, "parting_C4–H5_Å": 2.46, "bonded": "C to 3 Mo; C to 1 Mo; C to 2 Mo; H to 3 Mo"}}, "at_the_top": {"bonds_to_the_slab_Å": {"C1–Mo(s)": [2.04, 2.19, 2.2], "C2–Mo(s)": [2.31], "C4–Mo(s)": [2.2, 2.33], "H5–Mo(s)": [1.86]}, "own_bonds_Å": {"C1–C2": 1.43, "C2–H3": 1.1, "C2–C4": 1.43, "C4–H6": 1.1}, "bader_charge_e": -1.46, "bader_charges_e": {"C1": -0.86, "C2": -0.1, "H3": 0.05, "C4": -0.43, "H5": -0.16, "H6": 0.04}, "work_function_eV": {"clean": 4.84, "with_it": 4.61}, "d_band_centre_of_the_bonded_atoms_when_clean_eV": -0.21, "largest_move_of_a_slab_atom_Å": 0.14, "wavenumbers_cm-1": "1066i 203 230 297 381 431 461 544 653 784 890 1030 1162 1168 1298 1485 2967 3000", "structure_Å": "C1 0.00 0.00 1.36; C2 -0.62 -0.94 2.24; H3 -0.10 -1.30 3.14; C4 -1.87 -1.55 1.89; H5 -2.87 -0.42 1.56; H6 -2.24 -2.28 2.63; Mo(s) 1.34 0.91 0.12; Mo(s) -0.41 -1.73 0.08; Mo(s) -1.36 1.04 -0.02; Mo(s) -3.14 -1.54 0.10"}}, "run_times": ["a search for a fragment's poses with the learned potential PET-MAD (70 atoms): 181 s on 16 vCPUs (AMD EPYC).", "a search for a step's saddles with the learned potential PET-MAD (70 atoms): 291 s on 16 vCPUs (AMD EPYC).", "rev-vdW-DF2 search for a saddle and its ends in our DFT code, with the learned potential PET-MAD choosing the steps (70 atoms): 666 s on 16 vCPUs (AMD EPYC).", "rev-vdW-DF2 relaxation of a slab in our DFT code (64 atoms): 29 s on 16 vCPUs (AMD EPYC).", "rev-vdW-DF2 single point on a slab in our DFT code, with a search for lower electronic states, 3 runs (64 to 70 atoms): 19 to 312 s each on 16 vCPUs (AMD EPYC).", "r²SCAN+rVV10 single point on a slab in our DFT code, with a search for lower electronic states, 2 runs (64 to 70 atoms): 123 to 196 s each on 16 vCPUs (AMD EPYC).", "optB88-vdW single point on a slab in our DFT code, with a search for lower electronic states, 2 runs (64 to 70 atoms): 37 to 57 s each on 16 vCPUs (AMD EPYC).", "RPBE single point on a slab in our DFT code, with a search for lower electronic states, 2 runs (64 to 70 atoms): 32 to 50 s each on 16 vCPUs (AMD EPYC).", "searches for saddles and their ends with a learned potential, and not DFT (70 atoms): 14 s on one shared H100.", "rev-vdW-DF2 force constants of an adsorbate by finite differences in our DFT code (70 atoms): 371 s on 16 vCPUs (AMD EPYC)."]}